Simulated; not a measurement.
{"formula": "C5N2S3Cl3", "space_group": "P2_1/c", "property": "orbital make-up of the electronic states", "method": {"name": "r²SCAN+rVV10, with Löwdin's projections of the states", "program": "our DFT code", "known_error": "In our tests on 61 crystals, our DFT code and VASP agreed within 0.05 eV on a centre and 1 point on a share nine times in ten, but another choice of orbitals often changes a share by 10 to 60% of itself, and typically moves a centre by 0.1 eV, or by 0.3 for an early metal's d and 0.7 for a metal's p."}, "notes": ["Our DFT code projects the states on free atoms' orbitals, made orthogonal by Löwdin's method, and our own script averages over energy, so counts and shares are approximate.", "A shell's centre is the mean energy of the middle 80% of its filled states, over all its element's atoms, and its marks are the means around their 10% and 90% points. Its count includes its share of the bonds, so a formally empty shell has one too.", "Energies are from the valence-band top, and states are counted down to −12 eV. A shell may have gaps between its marks, so its centre is a mean and needn't be a level. Weight in a distant band can pull a mark far out, and the centre too.", "The shares of the highest filled and the lowest empty state are means over any states that are degenerate with them. Those within 0.3 eV can differ, since a flatter band nearby can outweigh that state.", "The rest of the states lies in shells that aren't named, such as most elements' outer s, or in no orbital, as between the atoms.", "The remaining notes are on the crystal's structure and ground state.", "r²SCAN+rVV10 can choose the wrong magnetic order, or give one to a crystal that really has none."], "caution": "Some of these results are doubtful; see the notes after them.", "structure": {"cell": {"a": 3.793, "b": 17.363, "c": 13.494, "beta": 92.59}, "sites": [["C", "4e", 0.0584, 0.1893, 0.4468], ["C", "4e", 0.1263, 0.1148, 0.4097], ["C", "4e", 0.1138, 0.7489, 0.6047], ["C", "4e", 0.1819, 0.6742, 0.5716], ["C", "4e", 0.3587, 0.6296, 0.6458], ["N", "4e", 0.2923, 0.0619, 0.4619], ["N", "4e", 0.4294, 0.6634, 0.7312], ["S", "4e", 0.2171, 0.1987, 0.5701], ["S", "4e", 0.2837, 0.747, 0.2267], ["S", "4e", 0.4123, 0.0861, 0.5757], ["Cl", "4e", 0.0114, 0.5883, 0.2091], ["Cl", "4e", 0.065, 0.6381, 0.4569], ["Cl", "4e", 0.484, 0.5363, 0.627]], "relaxed_in": "r²SCAN+rVV10", "starting_structure": "a measured one from the Crystallography Open Database"}, "values": {"filled_shells": {"C 2p": {"electrons_per_atom": 2.3, "centre_eV": -6.73, "lower_mark_eV": -11.0, "upper_mark_eV": -2.4}, "N 2p": {"electrons_per_atom": 3.4, "centre_eV": -5.06, "lower_mark_eV": -9.0, "upper_mark_eV": -2.7}, "S 3p": {"electrons_per_atom": 3.6, "centre_eV": -4.91, "lower_mark_eV": -9.0, "upper_mark_eV": -1.8}, "Cl 3p": {"electrons_per_atom": 5.0, "centre_eV": -4.95, "lower_mark_eV": -8.5, "upper_mark_eV": -3.0}}, "shares_within_0.3_eV_of_the_valence_band_top_percent": {"S 3p": 50, "C 2p": 25, "N 2p": 20, "Cl 3p": 3, "the rest": 2}, "shares_within_0.3_eV_of_the_conduction_band_bottom_percent": {"S 3p": 48, "C 2p": 27, "N 2p": 20, "Cl 3p": 2, "the rest": 3}, "shares_of_the_highest_filled_state_percent": {"S 3p": 53, "C 2p": 26, "N 2p": 17, "Cl 3p": 2, "the rest": 2}, "shares_of_the_lowest_empty_state_percent": {"S 3p": 46, "C 2p": 26, "N 2p": 22, "Cl 3p": 3, "the rest": 3}}, "ground_state": {"method": "r²SCAN+rVV10", "program": "our DFT code", "energy_above_hull_meV_per_atom": 261, "magnetic_order": "antiferromagnetic"}, "notes_on_the_results": {"notes": ["What a shell has below the lowest energy that is counted, as in the 2s bands of N, O and F, is left out, so its count can be short. That limit may run through a band here, so the marks and centres of C 2p may depend on it.", "The remaining notes are on the crystal's structure and ground state.", "Each spin is spread over several atoms or lies between them. The spin density's absolute value adds up to 1.37 μB per formula unit, and the moments within atomic spheres, without their signs, to 0.53. The state that counts as parallel spins has a net moment of 1.00 μB per formula unit, though part of that state's own spin density is opposed, so that its absolute value adds up to 1.40.", "Where a spin is spread over several atoms, as here, the gap in r²SCAN+rVV10 was typically about half of HSE06's in our tests."]}, "run_times": {"this_property": ["Our DFT code, r²SCAN+rVV10 single point with density of states (52 atoms, 72 k-points, 300-point k-mesh for the density of states, spin-polarised): 19 min on 16 vCPUs (Intel Xeon)."]}}